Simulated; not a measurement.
{"step": "AlH(Me-amd)* → Al(Me-amd)* + H*", "abbreviations": {"Me-amd": "N,N'-dimethylacetamidinate, C4H9N2"}, "face": "RuAl(100)", "about": "Part of a network of reactions for the thermal atomic layer deposition of RuAl on itself. The slab was cut from the crystal at rev-vdW-DF2's lattice (a = 2.993 Å), and is 8.8 Å thick, with its lowest 57% of atoms held and Al outermost. In rev-vdW-DF2 it had the lowest surface energy of 8 endings of 5 low-index faces that aren't polar, each in its smallest cell, at chemical potentials midway between those of the film's equilibria with its two neighbouring solids. In rev-vdW-DF2's tests of this slab with Cl, CO and an adatom, a finer k-mesh than the energies' moved an energy of adsorption by up to 0.02 eV (0.9%), a wider cell (where the site was the same) by 0.02 eV (0.9%), and more held layers by 0.02 eV (1.2%), where the percentages are of those energies' mean size.", "method": "Plane-wave PAW DFT in our DFT code. rev-vdW-DF2 made the structures and vibrations, from starts that learned potentials proposed, and r²SCAN+rVV10, optB88-vdW and RPBE are single points on those structures. optB88-vdW is close kin to rev-vdW-DF2, so their agreement shows little, and RPBE has no dispersion, so it binds large fragments too weakly. A star marks what is adsorbed. Each fragment is alone in its cell on a clean face, where a film that grows is crowded and rough. Energies are electronic, with no zero-point energy unless they say so. The slab is Al48Ru36, with its lowest 48 atoms held, in a cell of 1.07 nm² by 27.5 Å, with a dipole correction. Its k-mesh is 2×2 shifted for structures and 3×3 for energies, which are extrapolated from a Gaussian smearing of 0.2 eV. Each energy had a search for lower electronic states. rev-vdW-DF2's also tested for a magnet, and the other methods have spin only where it found one. Wavenumbers are with the slab held still, so by the reduced mass the stretch of a bond to one of its atoms is too low, by up to about half where that atom is much the lighter. Reactants and products are each at their lowest found, and apart, from runs that aren't among those timed here. Atoms count as bonded within 1.22 times the sum of their covalent radii plus 0.1 Å, and hollows of different stacking aren't told apart.", "search": "The learned potential PET-MAD began 18 scans and 40 guesses with the bonds half made, and refined the lowest, which it also tried at 24 other places. Another learned potential climbed from 32 copies of the lowest tops. DFT tried 1 of the lowest paths, and a lower one may exist. Moves between sites and conformers are taken to be faster than the step. One calculator jumped between all these structures, which is the likely cause of any warning on its trajectory's energy.", "known_errors": ["Against 15 barriers of small molecules on Ru, Rh, Ir and NiAl, derived from measurements (three are those of functionals that match molecular beams, one of them RPBE), the mean absolute error was 0.41 eV (46% of the mean size) in rev-vdW-DF2, 0.50 (55%) in r²SCAN+rVV10, 0.35 (39%) in optB88-vdW and 0.16 (18%) in RPBE. On average rev-vdW-DF2 put the 7 from the gas 0.56 eV (77%) too low, the 5 splittings on the surface 0.29 eV (31%) too low and the 3 recombinations 0.28 eV (22%) too high. In rev-vdW-DF2, 29 differences between them of over 0.2 eV (0.87 on average) were 58% off, and 86% had the right sign. So rev-vdW-DF2 missed our pass mark (0.2 eV and 25%, with differences under 50% off and 85% right in sign). RPBE met it. Trends between faces are barely tested. No measured case had a halogen, a precursor or a large ligand, or was on Mo or a silicide.", "In all 26 whole reactions that were checked against tabulated enthalpies (of metal halides, carbonyls and RuO₄), all four methods put the way from the gaseous precursor to the film too far uphill, by a mean 1.6 to 1.9 eV a molecule (47% to 57% of the mean size). Their spread doesn't show this error, and how it's shared among the steps is unknown.", "A random 162 steps were searched again on PET-MAD alone, about three times as hard and from another seed. In rev-vdW-DF2 its top was over 0.1 eV lower (about 14% of a typical barrier) in 24, and that much higher in 11. Only 10 of the lower ones were converged saddles that lead to the products, and those were at most 0.5 eV lower.", "As a test of the program alone, VASP made r²SCAN+rVV10 single points on the same structures for 1099 steps of smaller fragments without spin. Its barriers differed from our DFT code's by a mean 0.004 eV (0.6% of their mean size), and by at most 0.03."], "outcome": "The top is a saddle that was converged on DFT's forces, with a negative curvature along its mode. DFT relaxations from its two sides gave the structures before and after it. Those could stop at 0.05 eV/Å, so either may be a shelf and no true minimum.", "top_above_the_reactants_eV": {"rev-vdW-DF2": 0.95, "r²SCAN+rVV10": 1.05, "optB88-vdW": 0.95, "RPBE": 0.93, "range": "0.12 eV, 12% of their mean size (0.10 eV without RPBE)"}, "reaction_energy_eV": {"rev-vdW-DF2": 0.44, "r²SCAN+rVV10": 0.82, "optB88-vdW": 0.29, "RPBE": 0.51, "range": "0.53 eV, 103% of their mean size (0.53 eV without RPBE)", "signs": "agree"}, "rates": {"about": "By transition-state theory, at kT/h over the highest in free energy of the top and the two sides, with no tunnelling, diffusion or count of equivalent paths. Where two fragments meet, a constant is per site, and is to be multiplied by both coverages. The adsorbate's atoms vibrate harmonically on a rigid slab, with imaginary modes and those under 50 cm⁻¹ raised to that, which understates the entropy of what is loosely bound.", "°C": [200, 300, 400], "forward": {"rev-vdW-DF2_zero_point_change_to_the_top_eV": -0.11, "rev-vdW-DF2_prefactor_over_the_top_at_300_°C_per_s": "9.4e+12", "log10_rate_constant_per_s": {"rev-vdW-DF2": [3.9, 5.6, 6.7], "r²SCAN+rVV10": [2.8, 4.6, 5.9], "optB88-vdW": [3.8, 5.5, 6.7], "RPBE": [4.1, 5.7, 6.9], "range": [1.3, 1.1, 1.0], "range_without_RPBE": [1.1, 1.0, 0.8]}}, "backward": {"rev-vdW-DF2_zero_point_change_to_the_top_eV": -0.04, "rev-vdW-DF2_prefactor_over_the_top_at_300_°C_per_s": "5.7e+13", "log10_rate_constant_per_s": {"rev-vdW-DF2": [8.7, 9.6, 10.3], "r²SCAN+rVV10": [11.5, 12.0, 12.3], "optB88-vdW": [7.0, 8.3, 9.1], "RPBE": [9.7, 10.5, 11.0], "range": [4.5, 3.7, 3.2], "range_without_RPBE": [4.5, 3.7, 3.2]}}}, "in_rev-vdW-DF2": {"apart": {"AlH(Me-amd)*": "Al to 4 Al and 1 Ru; N to 1 Al (×2); H to 1 Al", "Al(Me-amd)*": "Al to 3 Al; N to 1 Al (×2); C to 1 Al", "H*": "H to 1 Al"}, "along_the_path": {"before": {"eV_against_the_top_on_the_structures_mesh": -0.94, "parting_Al1–H17_Å": 1.75, "bonded": "Al to 4 Al and 1 Ru; N to 1 Al (×2); H to 1 Al"}, "top": {"eV_against_the_top_on_the_structures_mesh": 0.0, "parting_Al1–H17_Å": 3.36, "bonded": "Al to 4 Al and 1 Ru; N to 1 Al (×2); H to 2 Al"}, "after": {"eV_against_the_top_on_the_structures_mesh": -0.55, "parting_Al1–H17_Å": 4.76, "bonded": "Al to 4 Al and 1 Ru; N to 1 Al (×2); H to 1 Al"}}, "at_the_top": {"bonds_to_the_slab_Å": {"Al1–Al(s)": [2.62, 2.79, 2.79, 2.86], "Al1–Ru(s)": [2.69], "N6–Al(s)": [2.16], "N12–Al(s)": [2.15], "H17–Al(s)": [1.87, 1.95]}, "own_bonds_Å": {"Al1–N6": 2.1, "C2–N6": 1.47, "Al1–C7": 2.5, "N6–C7": 1.36, "C7–C8": 1.49, "Al1–N12": 2.08, "C7–N12": 1.37, "N12–C13": 1.47}, "bader_charge_e": -1.11, "bader_charges_e": {"Al1": 0.95, "C2": 0.31, "N6": -1.45, "C7": 0.85, "C8": 0.02, "N12": -1.45, "C13": 0.31}, "work_function_eV": {"clean": 3.36, "with_it": 2.89}, "d_band_centre_of_the_bonded_atoms_when_clean_eV": -1.24, "largest_move_of_a_slab_atom_Å": 0.31, "wavenumbers_cm-1": "179i 70 74 102 123 167 185 192 201 220 232 236 241 273 318 341 344 512 536 554 608 763 917 978 1018 1038 1090 1098 1115 1134 1146 1324 1339 1350 1399 1405 1424 1429 1434 1440 1444 1448 2869 2905 2907 2972 2974 2999 3004 3004 3045", "structure_Å": "Al1 0.00 0.00 1.72; C2 -3.02 -0.40 2.97; H3 -3.26 0.61 2.63; H4 -2.82 -0.36 4.06; H5 -3.90 -1.04 2.79; N6 -1.84 -0.87 2.23; C7 -1.19 -1.97 2.69; C8 -1.70 -2.82 3.81; H9 -1.42 -2.38 4.79; H10 -2.79 -2.91 3.78; H11 -1.26 -3.83 3.76; N12 0.10 -2.01 2.24; C13 1.07 -2.81 3.00; H14 1.02 -2.59 4.08; H15 0.93 -3.89 2.84; H16 2.08 -2.53 2.65; H17 3.29 -0.62 1.48; Ru(s) 0.03 -0.19 -0.96; Al(s) -2.17 -0.68 0.11; Al(s) -0.45 2.02 0.11; Al(s) 2.28 0.19 0.13; Al(s) 0.36 -2.35 0.13; Al(s) 4.42 -1.37 0.08"}}, "run_times": ["a search for a fragment's poses with the learned potential PET-MAD (101 atoms): 546 s on 16 vCPUs (Intel Xeon).", "a search for a step's saddles with the learned potential PET-MAD (101 atoms): 1,932 s on 16 vCPUs (AMD EPYC).", "rev-vdW-DF2 search for a saddle and its ends in our DFT code, with the learned potential PET-MAD choosing the steps (101 atoms): 378 s on 16 vCPUs (AMD EPYC).", "rev-vdW-DF2 relaxation of a slab in our DFT code (84 atoms): 28 s on 16 vCPUs (AMD EPYC).", "rev-vdW-DF2 single point on a slab in our DFT code, with a search for lower electronic states, 3 runs (84 to 101 atoms): 16 to 262 s each on 16 vCPUs (AMD EPYC).", "r²SCAN+rVV10 single point on a slab in our DFT code, with a search for lower electronic states, 2 runs (84 to 101 atoms): 105 to 186 s each on 16 vCPUs (AMD EPYC).", "optB88-vdW single point on a slab in our DFT code, with a search for lower electronic states, 2 runs (84 to 101 atoms): 30 to 52 s each on 16 vCPUs (AMD EPYC).", "RPBE single point on a slab in our DFT code, with a search for lower electronic states, 2 runs (84 to 101 atoms): 25 to 51 s each on 16 vCPUs (AMD EPYC).", "searches for saddles and their ends with a learned potential, and not DFT (101 atoms): 9 s on one shared H100.", "rev-vdW-DF2 force constants of an adsorbate by finite differences in our DFT code, 3 runs (101 atoms): 444 to 1,362 s each on 16 vCPUs (AMD EPYC, Intel Xeon)."]}